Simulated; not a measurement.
{"formula": "Pd7Au", "space_group": "Fm-3m", "property": "orbital make-up of the electronic states", "method": {"name": "r²SCAN, with Löwdin's projections of the states", "program": "our DFT code", "known_error": "In our tests on 61 crystals, our DFT code and VASP agreed within 0.05 eV on a centre and 1 point on a share nine times in ten, but another choice of orbitals often changes a share by 10 to 60% of itself, and typically moves a centre by 0.1 eV, or by 0.3 for an early metal's d and 0.7 for a metal's p."}, "notes": ["Our DFT code projects the states on free atoms' orbitals, made orthogonal by Löwdin's method, and our own script averages over energy, so counts and shares are approximate.", "A shell's centre is the mean energy of the middle 80% of its filled states, over all its element's atoms, and its marks are the means around their 10% and 90% points. Its count includes its share of the bonds, so a formally empty shell has one too.", "Energies are from the Fermi level, and states are counted down to −12 eV. A shell may have gaps between its marks, so its centre is a mean and needn't be a level. Weight in a distant band can pull a mark far out, and the centre too.", "Densities of states are of both spins, and are converged to about 5%, except beside narrow peaks and in dips. Those at the Fermi level are averaged over about 0.1 eV, so beside a steep edge they take in its tail.", "The rest of the states lies in shells that aren't named, such as most elements' outer s, or in no orbital, as between the atoms. Most metals' empty p shells aren't projected on, so their neighbours' counts and shares take in part of that weight.", "These states are calculated without spin–orbit coupling, which would split Au 5d."], "caution": "The crystal's structure or ground state is in some doubt; see the notes after the results.", "values": {"filled_shells": {"Pd 4d": {"electrons_per_atom": 9.3, "centre_eV": -2.44, "lower_mark_eV": -4.7, "upper_mark_eV": -0.5}, "Au 5d": {"electrons_per_atom": 9.7, "centre_eV": -4.11, "lower_mark_eV": -5.4, "upper_mark_eV": -1.2}}, "states_at_the_fermi_level_per_eV_per_atom": 1.23, "mean_states_per_eV_per_atom_in_ranges_from_the_fermi_level": {"−1.5 to 0 eV": 1.83, "−0.3 to 0 eV": 1.5, "0 to 0.3 eV": 1.03, "0 to 1.5 eV": 0.42}, "shares_at_the_fermi_level_percent": {"Pd 4d": 90, "Au 5d": 3, "the rest": 7}, "states_at_the_fermi_level_per_eV_per_atom_of_its_element": {"Pd 4d": 1.27, "Au 5d": 0.3}}, "structure": {"cell": {"a": 7.879}, "sites": [["Pd", "4a", 0, 0, 0], ["Pd", "24d", 0, 0.25, 0.25], ["Au", "4b", 0.5, 0.5, 0.5]], "relaxed_in": "r²SCAN", "starting_structure": "a calculated one from the Alexandria database"}, "ground_state": {"method": "r²SCAN", "program": "our DFT code", "energy_above_hull_meV_per_atom": 5, "magnetic_order": "ferromagnetic"}, "notes_on_the_results": {"notes": ["Within 1.5 eV of the Fermi level the density of states, per eV and atom and averaged over about 0.1 eV, is highest (2.20) at −0.50 eV. Within 1.5 eV of the Fermi level it is lowest (0.22) at +0.85 eV.", "The remaining notes are on the crystal's structure and ground state.", "DFT often gives a metal weak moments that the real one lacks, so this one's may not be real."]}, "run_times": {"this_property": ["Our DFT code, r²SCAN single point with density of states, 2 runs (8 atoms, 15×15×15 k-mesh for the density of states, spin-polarised): 21 s (8×8×8 k-mesh) and 25 s (12×12×12 k-mesh) on 16 vCPUs (AMD EPYC)."]}}